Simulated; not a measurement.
{"formula": "Sm(SeO3)Cl", "space_group": "Pnma", "property": "dielectric response", "method": {"name": "r²SCAN perturbation theory, at 0 K", "program": "our DFT code", "known_error": "In our tests against measurements, in r²SCAN, electronic permittivities of main-group and closed-shell compounds were typically 4% too high (65 crystals), and static ones under 20 were 4% off (85, mostly measured at room temperature); in oxides with 4f in the core, three electronic ones were within 7% and four static ones under 30 were 1 to 22% off."}, "notes": ["The indices and the reflectance, at normal incidence, hold well below the gap and above the vibrations, and the polarisability is by Clausius and Mossotti's relation. A single permittivity is a mean over directions, and the single index and the reflectance follow from the mean electronic permittivity. The principal indices are listed lowest first, and the birefringence is their spread.", "Tensors have x along a and y in the plane of a and b, and a Born tensor is that of the atom at its site's listed position, with a row for each direction of the field. An element's sites are numbered in the structure's order.", "The listed frequencies are harmonic, at Γ and transverse, with each degenerate set given once. Stability away from Γ wasn't calculated.", "The remaining notes are on the crystal's structure and ground state.", "Sm is calculated as trivalent, with its 4f electrons held in the core, so their moment and levels are left out. Its PAW file is pslibrary's, regenerated with an added f projector that was set by agreement with VASP.", "Sm's empty 4f level may really lie below the conduction band, and narrow the gap.", "The gap in r²SCAN is usually too narrow, unless a real 4f level lies inside it."], "structure": {"cell": {"a": 7.38, "b": 7.104, "c": 8.974}, "sites": [["Sm", "4c", 0.1087, 0.25, 0.0382], ["Se", "4c", 0.213, 0.25, 0.6308], ["Cl", "4c", 0.4438, 0.25, 0.1823], ["O", "4c", 0.2519, 0.25, 0.8145], ["O", "8d", 0.143, 0.5754, 0.0688]], "relaxed_in": "r²SCAN", "starting_structure": "a calculated one from the Materials Project"}, "values": {"static_permittivity": 8.52, "electronic_permittivity": 3.17, "ionic_permittivity": 5.35, "refractive_index": 1.78, "principal_refractive_indices": [1.729, 1.772, 1.835], "birefringence": 0.106, "reflectance_below_the_gap": 0.079, "electronic_polarisability_Å3_per_formula_unit": 11.8, "static_permittivity_tensor": [[7.72, 0, 0], [0, 8.8, 0], [0, 0, 9.03]], "electronic_permittivity_tensor": [[2.99, 0, 0], [0, 3.14, 0], [0, 0, 3.37]], "born_charges_e": [{"site": "Sm", "mean": 4.19, "tensor": [[3.86, 0, -0.25], [0, 4.24, 0], [0, 0, 4.46]]}, {"site": "Se", "mean": 2.87, "tensor": [[2.18, 0, -0.79], [0, 2.98, 0], [-0.58, 0, 3.46]]}, {"site": "Cl", "mean": -1.3, "tensor": [[-1.5, 0, -0.59], [0, -0.76, 0], [-0.63, 0, -1.63]]}, {"site": "O1", "mean": -1.87, "tensor": [[-1.08, 0, 1.03], [0, -0.79, 0], [0.12, 0, -3.73]]}, {"site": "O2", "mean": -1.95, "tensor": [[-1.73, -0.24, -0.4], [-0.8, -2.83, -0.35], [-0.85, -0.55, -1.28]]}], "infrared_active_frequencies_cm-1": [62, 62, 76, 92, 104, 105, 135, 155, 155, 201, 205, 214, 219, 230, 246, 293, 338, 427, 431, 505, 518, 648, 725, 773, 855, 865], "permittivity_that_each_adds": [0.3, 0.1, 0.65, 0.8, 0.02, 0.04, 0.12, 0.33, 0.0, 0.33, 0.51, 0.61, 0.0, 0.29, 0.02, 0.24, 0.06, 0.11, 0.01, 0.12, 0.03, 0.36, 0.22, 0.04, 0.0, 0.06], "other_optical_frequencies_cm-1": [36, 53, 57, 61, 62, 71, 81, 89, 93, 101, 103, 105, 114, 124, 138, 141, 151, 170, 174, 185, 191, 192, 220, 224, 228, 243, 281, 288, 293, 327, 340, 341, 416, 432, 484, 502, 648, 692, 695, 754, 820, 866, 872], "highest_polar_longitudinal_frequency_cm-1": 903}, "ground_state": {"method": "r²SCAN", "program": "our DFT code", "energy_above_hull_meV_per_atom": 0, "magnetic_order_without_4f_moments": "none"}, "notes_on_the_results": {"notes": ["Of the 5.35 that the ions add to the mean permittivity, 0.80 comes from the vibration at 92 cm⁻¹ (kinetic energy 57% O and 32% Cl), 0.65 from that at 76 cm⁻¹ (40% Se, 25% Sm, 21% Cl and 14% O) and 0.61 from that at 214 cm⁻¹ (38% Sm, 26% Se, 22% Cl and 14% O). The lowest vibration that adds 0.1 or more is at 62 cm⁻¹ (47% Sm, 24% Se, 16% O and 13% Cl), and adds 0.30. The polar vibrations' mean frequency, weighted by what each adds and taken over inverse squares, is 118 cm⁻¹.", "The lowest optical vibration's kinetic energy is 44% Sm, 36% Se and 14% O, and the highest one's 89% O and 11% Se.", "The structure's symmetry forbids piezoelectricity."]}, "run_times": {"this_property": ["Our DFT code, r²SCAN DFPT Γ-point phonons, permittivity and Born charges with their ground state (24 atoms, 24 k-points, 32-point k-mesh for the field's response in a reduced basis): 9.6 min on 16 vCPUs (AMD EPYC)."]}}